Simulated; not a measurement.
{"material": "5 layers of BN, stacked as Ab Bc Ca Bc Ca", "series": ["5 layers of BN: the stacking changes"], "method": "Plane-wave PAW DFT in VASP, with static nuclei and a dipole correction, for a free-standing stack. It's relaxed in r²SCAN+rVV10 at 550 eV and 15×15 k-points, and again in each of rev-vdW-DF2, optB86b-vdW and LDA, on that method's own lattice. The lattice is the lone layer's. HSE06-D3(BJ) gives single points on the r²SCAN+rVV10 structures, at 450 eV and 12×12 k-points. Levels are generalised Kohn–Sham ones, on the mesh and the lines of symmetry, or for HSE06 on its mesh and at the main method's edges and valleys. Spin–orbit coupling is left out unless it's named, and starts with spin were tried in r²SCAN+rVV10. Each layer's type of structure is assumed, and it may never have been made in that form. The stacking is chosen, and keeps its threefold symmetry. It needn't be the lowest. The FFT grids are set by hand, so that compared runs share them, and VASP warns wherever one is under its accurate size.", "definitions": "A stacking's letters are its planes' sites from the bottom, with capitals for the anions and a space between layers. Two layers are parallel if the sites run the same way from the first plane of each to its second. The binding energy is against the layers alone on the same lattice, per area of one interface, and a spacing is between the facing planes of atoms. The potential's step is the electrostatic potential in the vacuum above less that below, and so is positive where the dipole points up. An electron's vacuum level is that much higher below than above. The polarisation is the dipole per area, which is ε₀ times the step. The moved electrons are those that cross the middle of a gap as the layers are put together.", "known_errors": ["Against measurements, r²SCAN+rVV10's mean absolute error, as a share of their mean, is 16% for the steps of BN's and four dichalcogenides' parallel stacks of 2 to 6 layers (chiefly Wang et al., arXiv:2108.07659, and Cao et al., arXiv:2407.20303; 14 values, mostly too low; 18% in changes between like cases, with 13 of 16 the right way; mark met); 0.3% for hexagonal layers' lattice constants, against their bulk crystals' (11 values, mostly too high; 2.2% in changes between like cases, with 53 of 53 the right way; mark met); 1.6% for the distances between layers' middles, against their bulk crystals' (13 values, mostly too high; 3.4% in changes between like cases, with 67 of 67 the right way; mark met). The marks are our own, and were set beforehand.", "r²SCAN+rVV10's steps are 10% off measured ones in bilayers and 20% in thicker stacks, for BN and dichalcogenides. It puts MoS₂'s above those of WS₂, MoSe₂ and WSe₂, where the one study of all four puts it lowest.", "The LDA has no long-range dispersion. Its binding energies in an early sample of bilayers differ from r²SCAN+rVV10's by 34% (144 cases, mostly below, and 50% at worst).", "Band edges and gaps weren't checked against measurements. These methods' gaps, HSE06's included, are usually under a free layer's quasiparticle gap."], "layers": [{"layer": "BN", "structure": "a flat honeycomb", "r²SCAN+rVV10": {"own_lattice_constant_A": 2.498, "strain_percent": 0.0, "size_of_its_own_step_V": 0.0}}], "each_layer_against_the_one_below": ["parallel", "parallel", "parallel", "parallel"], "lattice_constant_A": {"r²SCAN+rVV10": 2.498, "rev-vdW-DF2": 2.509, "optB86b-vdW": 2.51, "LDA": 2.489}, "binding_energy_meV_per_A2": {"r²SCAN+rVV10": 21.53, "LDA": 10.29}, "spacings_from_the_bottom_A": {"r²SCAN+rVV10": [3.277, 3.263, 3.261, 3.275], "rev-vdW-DF2": [3.272, 3.261, 3.258, 3.269], "optB86b-vdW": [3.258, 3.25, 3.247, 3.255], "LDA": [3.228, 3.232, 3.228, 3.224]}, "potential's_step_mV": {"r²SCAN+rVV10": 239.8, "rev-vdW-DF2": 275.2, "optB86b-vdW": 285.2, "LDA": 298.9, "HSE06-D3(BJ)": 227.5}, "methods_agree_on_its_sign": "yes", "polarisation_pC_per_m": {"r²SCAN+rVV10": 2.123, "rev-vdW-DF2": 2.437, "optB86b-vdW": 2.525, "LDA": 2.647, "HSE06-D3(BJ)": 2.014}, "rise_of_the_mean_potential_at_the_atoms_from_each_layer_to_the_next_mV": {"r²SCAN+rVV10": [143.2, 121.8, -118.3, 90.2], "rev-vdW-DF2": [163.1, 137.2, -131.8, 102.8], "rev-vdW-DF2 with spin–orbit coupling": [163.1, 137.2, -131.9, 102.9], "optB86b-vdW": [163.2, 140.9, -135.3, 112.3], "LDA": [163.4, 141.9, -136.7, 126.3], "HSE06": [133.7, 114.9, -111.6, 88.1]}, "electrons_moved_up_across_each_gap_1e12_per_cm2": {"r²SCAN+rVV10": [-3.27, -3.23, 3.28, -2.98]}, "gap_eV": {"r²SCAN+rVV10": 4.768, "rev-vdW-DF2": 4.132, "rev-vdW-DF2 with spin–orbit coupling": 4.132, "optB86b-vdW": 4.143, "LDA": 4.012, "HSE06": 5.515}, "valence_and_conduction_edges_against_the_vacuum_above_eV": {"r²SCAN+rVV10": [-5.854, -1.086], "rev-vdW-DF2": [-5.763, -1.631], "rev-vdW-DF2 with spin–orbit coupling": [-5.763, -1.631], "optB86b-vdW": [-5.723, -1.58], "LDA": [-5.838, -1.825], "HSE06": [-6.396, -0.881]}, "their_places": {"r²SCAN+rVV10": ["K, with 100%, 0%, 0%, 0% and 0% on the layers from the bottom", "M, with 7%, 22%, 50%, 17% and 5% on the layers from the bottom"], "rev-vdW-DF2 with spin–orbit coupling": ["K, with 100%, 0%, 0%, 0% and 0% on the layers from the bottom", "M, with 6%, 20%, 52%, 17% and 5% on the layers from the bottom"], "HSE06": ["K, with 100%, 0%, 0%, 0% and 0% on the layers from the bottom", "M, with 8%, 22%, 48%, 17% and 5% on the layers from the bottom"]}, "r²SCAN+rVV10_structure": {"cell_A": [[2.1632, -1.2489, 0.0], [2.1632, 1.2489, 0.0], [0.0, 0.0, 27.0]], "fractional_positions": {"N": "0.0000 0.0000 0.2578; 0.3333 0.3333 0.3792; 0.6667 0.6667 0.5000; 0.3333 0.3333 0.6208; 0.6667 0.6667 0.7422", "B": "0.3333 0.3333 0.2578; 0.6667 0.6667 0.3792; 0.0000 0.0000 0.5000; 0.6667 0.6667 0.6208; 0.0000 0.0000 0.7421"}}, "run_times": ["r²SCAN+rVV10 relaxation in VASP, 3 runs (2 atoms): 38 to 86 s each on 8 vCPUs (AMD EPYC).", "r²SCAN+rVV10 relaxation in VASP (10 atoms): 386 s on 16 vCPUs (Intel Xeon).", "r²SCAN+rVV10 single point and bands in VASP (10 atoms): 219 s on 32 vCPUs (AMD EPYC).", "rev-vdW-DF2 relaxation in VASP, 3 runs (2 to 10 atoms): 40 to 452 s each on 8 vCPUs (AMD EPYC).", "rev-vdW-DF2 single point and bands in VASP (10 atoms): 133 s on 16 vCPUs (Intel Xeon).", "rev-vdW-DF2 single point and bands with spin–orbit coupling in VASP (10 atoms): 270 s on 32 vCPUs (AMD EPYC).", "optB86b-vdW relaxation in VASP, 3 runs (2 to 10 atoms): 53 to 493 s each on 8 vCPUs (AMD EPYC).", "optB86b-vdW single point and bands in VASP (10 atoms): 103 s on 16 vCPUs (AMD EPYC).", "LDA relaxation in VASP, 3 runs (2 to 10 atoms): 17 to 357 s each on 8 vCPUs (AMD EPYC).", "LDA single point and bands in VASP (10 atoms): 91 s on 16 vCPUs (AMD EPYC).", "r²SCAN+rVV10 single points with spin in VASP (10 atoms): 429 s on 16 vCPUs (AMD EPYC).", "r²SCAN+rVV10 single points of the layers, together and alone, in VASP (10 atoms): 387 s on 16 vCPUs (Intel Xeon).", "HSE06-D3(BJ) single point in VASP (10 atoms): 635 s on 32 vCPUs (AMD EPYC)."]}